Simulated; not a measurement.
{"formula": "NbFeNi", "space_group": "Imma", "property": "magnetocrystalline anisotropy and orbital moments", "method": {"name": "r²SCAN with spin–orbit coupling, in the projected form, by second variation, summed by tetrahedra, without the spins' canting", "program": "dft", "known_error": "On 20 ferromagnetic metals in our tests, given their measured structures and orders, it had the measured easy direction for 16 and the anisotropy constant within a factor of two for 10, but another order can reverse its sign. r²SCAN has no unique form for spins that can tilt. On 60 random magnets with small cells, in the DFT code but with smearing, older PAW data and coarser k-meshes, the spin–orbit part in its multicollinear form, which we trust less, differed from the projected form's by a median of 21%, and had the other sign for 6."}, "notes": ["The anisotropy is for 0 K, and includes the dipolar energy. We haven't tested the orbital moments against measurements.", "The remaining notes are on the crystal's structure and ground state.", "r²SCAN puts the magnetic metals Cr, Fe and Co too low in energy beside many of their compounds, so one that has been made can seem unstable, most of all where that element is among its competing phases.", "r²SCAN can give a metal moments that are too large, or that the real one lacks, and can choose the wrong order."], "caution": "The crystal's structure or ground state is in some doubt; see the notes after the results.", "values": {"anisotropy_constant_MJ_per_m3": 0.58, "anisotropy_energy_meV_per_magnetic_atom": 0.14, "easy_axis": "[0 1 0.41]", "hard_axis": "[0 −0.82 1]", "direction_is_clear_of_the_k_point_error": true, "orbital_moments_μB": {"spins along [0 1 0.41]": {"Nb": -0.001, "Fe": 0.052, "Ni": 0.032}, "spins along a": {"Nb": -0.008, "Fe": 0.054, "Ni": 0.031}}}, "structure": {"cell": {"a": 4.764, "b": 4.837, "c": 6.862}, "sites": [["Nb", "4e", 0, 0.25, 0.6236], ["Fe", "4c", 0.25, 0.25, 0.25], ["Ni", "4a", 0, 0, 0]], "relaxed_in": "r²SCAN", "starting_structure": "a calculated one from the Alexandria database"}, "ground_state": {"method": "r²SCAN", "program": "dft", "energy_above_hull_meV_per_atom": 64, "magnetic_order": "antiferromagnetic"}, "notes_on_the_results": {"notes": ["In the calculated order, spins are parallel out to 2.38 Å, and opposed in half of the Fe–Fe pairs at 4.20 Å and in none at 4.76 Å. The real crystal's pattern can be another.", "Spin–orbit coupling is added to the collinear state by second variation. In r²SCAN the spin moments within atomic spheres are Nb ±0.16; Fe ±2.54; Ni ±0.38 and 0.00 μB. The magnetic atoms are taken to be those of Fe.", "The easiest direction is [0 1 0.41]. Spins along a cost 0.144 meV per magnetic atom more, and along [0 −0.82 1], the hardest, 0.157. The barrier between the first two is K = 0.58 MJ/m³, to within about 0.05 from the k-points and how they are summed. The order has less symmetry than the crystal, and this is for the domain whose spins are reversed by the shortest step along [1 1 −1] and kept by that along [111].", "In meV per magnetic atom, the energy along a less that along [0 1 0.41] is made of +0.237 from spin–orbit coupling in second variation with smearing, −0.027 from removing the smearing and −0.066 from the dipolar fields between the atoms (without a sample's shape). Half the change in each element's spin–orbit energy is Nb +0.035, Fe +0.273, Ni −0.078. That splits what two elements cause together equally between them, and would add up to the first part if second order were exact.", "Orbital moments are means over a site's atoms, projected on orthogonalised (Löwdin) atomic orbitals, in second variation, and positive where parallel to the atom's spin.", "The dipolar part is summed over the spin density of the run without spin–orbit coupling. It leaves out each atom's field on itself, taking an atom to be all the points that lie nearest to it.", "In its projected form, r²SCAN sees the spin density only along the direction that is being tested, so a tilt of the spins away from that direction has no exchange field. Symmetry lets the spins cant when they lie along some of these directions. The projected form leaves out the energy of that canting, which can exceed the whole anisotropy, and reverse its sign.", "The finest k-mesh has 2,048 points. The directions' energies are summed on it by tetrahedra, which have no smearing but converge more slowly with the k-mesh. The density, the spin and orbital moments and the elements' shares have a Gaussian smearing of 0.1 eV. The PAW data and the cutoff, of 561 eV, are the defaults of the DFT code.", "The remaining notes are on the crystal's structure and ground state.", "In its magnetic order, a distortion strains the crystal by up to 0.2%, which is averaged out in the structure that is given."]}, "run_times": {"this_property": ["r²SCAN single point (12 atoms, 256 k-points, spin-polarised): 66 s on 8 vCPUs (Intel Xeon).", "NumPy and SciPy, dipolar sum over the spin density: 8 s on 8 vCPUs (Intel Xeon).", "r²SCAN single point with force-theorem magnetic anisotropy, continued from the converged state (12 atoms, 256 k-points, 2,048-point k-mesh for the non-self-consistent bands, spin-polarised): 13 min on 8 vCPUs (Intel Xeon).", "Together these used 1.9 vCPU-hours."]}}